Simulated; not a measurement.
{"formula": "LaGaTe2", "space_group": "R-3m", "property": "band gap under pressure", "method": {"name": "r²SCAN+rVV10, from cells of slightly less and more volume with the shape and atoms relaxed, at 0 K", "program": "dft", "known_error": "In our tests of r²SCAN on nine mostly stiff crystals without moments, the gap's dE/d ln V was on average 1.0 eV from the measured one and its dE/dP 7 meV per GPa, though a soft crystal's error per GPa can be many times that."}, "notes": ["The slopes leave out spin–orbit coupling, which can change them.", "The remaining notes are on the crystal's structure and ground state.", "Without spin–orbit coupling, a narrow gap in r²SCAN+rVV10 of a compound of Sb, Te, Hg or Tl can be too wide as well as too narrow."], "values": {"gap_slope_with_pressure_meV_per_GPa": -192, "gap_slope_with_log_volume_eV": 6.2, "least_direct_gap_slope_with_log_volume_eV": 3.62, "hydrostatic_bulk_modulus_GPa": 32.3}, "structure": {"cell": {"a": 4.549, "c": 22.694}, "sites": [["La", "3a", 0, 0, 0], ["Ga", "3b", 0, 0, 0.5], ["Te", "6c", 0, 0, 0.2507]], "relaxed_in": "r²SCAN+rVV10", "starting_structure": "a calculated one from the Alexandria database"}, "ground_state": {"method": "r²SCAN+rVV10", "program": "dft", "energy_above_hull_meV_per_atom": 156, "band_gap_eV": 0.58, "band_gap_with_spin_orbit_eV": 0.54, "magnetic_order": "none"}, "notes_on_the_results": {"notes": ["With 2% less and more volume (steps of 0.02 in ln V), and the shape and atoms relaxed, the pressure changes by +0.67 and −0.62 GPa, which is a bulk modulus of 32.3 GPa. Each 1% of volume changes a by 0.35% and c by 0.30%.", "The r²SCAN+rVV10 gap changes by −126 meV when squeezed and by +122 meV when stretched, so dE/d ln V is 6.20 eV and dE/dP is −191.9 meV per GPa.", "The least direct gap changes by −74 meV when squeezed and by +71 meV when stretched, so its dE/d ln V is 3.62 eV and its dE/dP is −112.0 meV per GPa.", "The remaining notes are on the crystal's structure and ground state.", "Another structure of this formula, one from Alexandria in space group P2_1/m, lies 132 meV per atom below the crystal."]}, "run_times": {"this_property": ["r²SCAN+rVV10 relaxation in a fixed cell, 5 runs (4 atoms, 256 k-points): from 7 s to 14 s (both of those: 1 step) on 4 vCPUs (Intel Xeon), summing to 52 s.", "r²SCAN+rVV10 single point with band energies, 3 runs (4 atoms, 196 k-points, bands at 39 k-points): 8 to 9 s each on 4 vCPUs (Intel Xeon), summing to 25 s.", "Together these used 5.1 vCPU-minutes."]}}